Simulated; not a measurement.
{"formula": "BaCu2S2", "space_group": "Pnma", "property": "band gap under pressure", "method": {"name": "r²SCAN, from cells of slightly less and more volume with the shape and atoms relaxed, at 0 K", "program": "dft", "known_error": "In our tests of r²SCAN on nine mostly stiff crystals without moments, the gap's dE/d ln V was on average 1.0 eV from the measured one and its dE/dP 7 meV per GPa, though a soft crystal's error per GPa can be many times that."}, "notes": ["The remaining notes are on the crystal's structure and ground state.", "A real form can lie above another if it is made at high pressure or temperature. DFT can also misrank two forms, as r²SCAN puts rutile above anatase, and hcp Co above bcc.", "r²SCAN puts Cu's and Ag's filled d levels too high, so such a compound's gap is typically 0.6 to 1.1 eV too narrow, and can close."], "caution": "Some of these results are doubtful; see the notes after them.", "values": {"gap_slope_with_pressure_meV_per_GPa": null, "gap_slope_with_log_volume_eV": null, "least_direct_gap_slope_with_log_volume_eV": null, "hydrostatic_bulk_modulus_GPa": 73.1}, "structure": {"cell": {"a": 9.238, "b": 4.026, "c": 10.356}, "sites": [["Ba", "4c", 0.2394, 0.25, 0.1759], ["Cu", "4c", 0.0567, 0.25, 0.8858], ["Cu", "4c", 0.0828, 0.25, 0.4561], ["S", "4c", 0.3433, 0.25, 0.4586], ["S", "4c", 0.4814, 0.25, 0.8332]], "relaxed_in": "r²SCAN", "starting_structure": "a measured one from the Crystallography Open Database"}, "ground_state": {"method": "r²SCAN", "program": "dft", "energy_above_hull_meV_per_atom": 9, "band_gap_eV": 1.33, "magnetic_order": "none"}, "notes_on_the_results": {"notes": ["With 2% less and more volume (steps of 0.02 in ln V), and the shape and atoms relaxed, the pressure changes by +1.53 and −1.39 GPa, which is a bulk modulus of 73.1 GPa. Each 1% of volume changes a by 0.41%, b by 0.30% and c by 0.28%.", "The r²SCAN gap changes by −26 meV when squeezed and by 0 meV when stretched. Those make no single slope. The squeezed side alone gives a dE/d ln V of 1.30 eV and the stretched side 0.00, and neither counts as a result.", "The least direct gap changes by −22 meV when squeezed and by −9 meV when stretched. Those make no single slope. The squeezed side alone gives a dE/d ln V of 1.08 eV and the stretched side −0.45, and neither counts as a result.", "The remaining notes are on the crystal's structure and ground state.", "The crystal lies 9 meV per atom above another structure of this formula, one from our own calculations in space group P2_1/c."]}, "run_times": {"this_property": ["r²SCAN relaxation in a fixed cell, 8 runs (20 atoms, 96 k-points): from 17 s (2 steps) to 29 s (5 steps) on 16 vCPUs (AMD EPYC), summing to 3.0 min.", "r²SCAN single point with band energies, 3 runs (20 atoms): from 12 s (36 k-points, bands at 41 k-points) to 14 s (24 k-points, bands at 41 k-points) on 16 vCPUs (AMD EPYC), summing to 38 s.", "Together these used 57 vCPU-minutes."]}}